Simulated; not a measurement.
{"material": "amorphous SiO₂/largely crystalline HfO₂ with an oxide layer of 75% Mg and 25% B", "family": "dipole layers between amorphous silica and largely crystalline hafnia", "design": {"dopant": "Mg", "codopant": "B", "share": 25}, "added_cations_1e14_per_cm2": {"B": 1.81, "Mg": 5.44}, "method": "Learned potentials made this structure. NEP89 quenched the two films, and PET-MAD relaxed them, and then, with every mass set to 25 u, melted the middle of the stack at 5000 K, held it at 3200 K for 4.5 ps, cooled it to 1400 K in 9 ps and then to 100 K, and relaxed it. r²SCAN in our DFT code at 500 eV (PAW, Γ point, dipole correction) then relaxed it for up to 12 steps, towards 0.12 eV/Å. Atoms tagged 0 stayed where the potentials put them, and those tagged 2 moved as one body. The undoped stacks' and crystalline oxides' values were calculated beforehand in our DFT code, with the same PAW files. A threshold shift is the vacuum step of a blank, which is the same stack with a layer of HfO₂, less this stack's.", "check_against_measurements": {"summary": "This method missed its check against measured shifts twice. At first, against the stack with no layer, only three of La, Al, Y, Mg and Sc had the right sign, where four were asked. The blank was brought in after that, and Ti, Ta, Sr and three lanthanides were tried, the last with Y standing in for them in the melt. Differences between layers were then 0.32 V off (root mean square), where 0.25 was allowed and predicting no change gives 0.44. Against the blank, ten of the 11 shifts were too negative, and two of the three measured as positive weren't reproduced. The most negative shift was about twice the largest reported for it, and for the four new elements with negative measured shifts, differences were no better than predicting none. So the check supports a large change's direction, and not its size. Most measured doses are unknown, and two values are inferred from abstracts. The other elements, and the gap, thickness and energy, are unchecked.", "properties": {"threshold shift": {"bar": "missed, with differences between layers 0.32 V off, where 0.25 was allowed and predicting no change gives 0.44, and two of three measured positive shifts not reproduced", "least_change_taken_as_resolved": "0.75 V"}}}, "limits": "There is no silicon channel, gate metal or fixed charge, and the layer was put at the interface by hand. The potentials have no explicit long-range electrostatics. PET-MAD's energies favour large dipoles more than r²SCAN's do, so it probably exaggerates differences between layers. The slab's free faces can set its gap. The melt's height is fixed by an assumed volume for each oxide, which the added thickness mostly repeats.", "zero_of_the_shifts": "The blank only adds HfO₂ to HfO₂, which should shift nothing, yet its vacuum step lies 0.26 ± 0.05 V from that of the stack with no layer, for an unknown cause. So the zero of these shifts is unsure by about that much, and those from the blank were mostly more negative than the measured ones. This layer's mean shift is negative from the blank and positive from the stack with no layer, so the calculation doesn't show which way it moves a threshold.", "cells": 127, "threshold_shift_V": {"mean": -0.248, "standard_error": 0.075}, "added_thickness_angstrom": {"mean": 1.652, "standard_error": 0.024}, "slab_gap_r2SCAN_plus_HSE06_opening_eV": {"mean": 4.902, "standard_error": 0.057}, "energy_per_cation_from_crystalline_oxide_eV": {"mean": 0.079, "standard_error": 0.031}, "single_cells_shifts_V": [-1.38, -0.89, 0.16, -0.16, -0.41, -0.65, 0.79, -0.13, 0.04, -0.85, 0.14, -0.7, -0.96, -0.57, 0.54, -0.72, -0.79, -0.73, 0.27, 0.47, -0.37, -0.81, -0.12, 0.07, 0.13, -0.64, 0.72, -0.8, -0.89, 0.92, 0.04, -1.75, -1.71, -0.09, -0.84, 0.01, 1.38, -0.04, -1.76, -0.02, 0.43, -0.83, -1.29, -1.56, 0.09, 1.16, -0.6, 1.33, -0.2, 1.71, -1.37, 0.29, -0.78, -0.79, 0.03, -0.81, 1.15, 0.28, -0.98, -0.53, 1.05, 0.27, -0.18, -1.38, -0.43, 0.46, 0.72, 0.43, -0.58, -1.78, 0.88, -1.48, -0.45, 0.93, -0.56, -0.07, -0.49, -1.81, -0.62, -0.3, 0.21, 0.12, -0.69, -0.66, -0.55, 0.21, -0.09, -0.72, -0.57, 0.44, -0.52, 0.05, 0.61, 1.14, -0.79, 0.35, 0.18, 0.14, -0.96, -2.63, 0.84, 2.17, -0.36, -0.53, -0.22, -1.64, 1.63, -1.43, -1.48, 0.5, -1.37, 0.18, 0.02, -0.92, -0.49, -0.33, -0.9, -1.35, 1.21, -1.27, -0.19, 0.99, -0.62, 0.36, 0.26, 0.24, -0.3], "report": "Means over 127 cells, each ± its standard error. Learned potentials melted, quenched and relaxed them, and r²SCAN relaxed their middles further.\nLeft out: 1 because the gap was under 0.2 eV.\nThreshold shift from the blank: −0.25 ± 0.07 V. Single cells scatter by 0.84 V, with quartiles of −0.79, −0.30 and +0.26 V.\nThat is a dipole of −0.09 ± 0.03 D for each added cation, counted positive where the hafnia's side is positive.\nFrom the stack with no layer, the shift would be +0.02 ± 0.08 V. The check against measurements didn't settle which zero is better. Of its oxygens, 28% also bind Si and 58% Hf. Its depths have a standard deviation of 1.8 Å.\nMg: effective coordination number 4.1, with Mg–O bonds of 2.02 Å. Of its oxygens, 50% also bind Si and 61% Hf. Its depths have a standard deviation of 2.1 Å.\nAgainst the stack with no layer, Si–O–Si bridges change by −2.5 ± 0.2 a cell, and oxygens on just one Si by +5.1 ± 0.4. Against the blank, whose HfO₂ itself opens about two bridges, they change by −0.4 ± 0.2 and +1.0 ± 0.4.\nThickness added to the stack with no layer: +1.65 ± 0.02 Å. The melt was held 1.66 Å taller, by an assumed 22.9 Å³ for each added cation with its oxygen, so this thickness mostly repeats an input.\nGap of the whole slab: 4.90 ± 0.06 eV, against 5.09 in the blank. It is r²SCAN's mean of 3.82 eV, plus the 1.08 eV that HSE06 adds in 4 of the cells.\nIn r²SCAN the highest filled state lies 95% on O, with 24% in the two unmelted outer layers. In r²SCAN the lowest empty state lies 47% on Hf, 46% on O, with 67% in the two unmelted outer layers. A state's shares are as our DFT code divides it among the atoms, and another division would give other shares.\nEnergy to take in a cation from B₂O₃ (space group 152, relaxed in r²SCAN in VASP) and MgO (space group 225, relaxed in r²SCAN in VASP): +0.08 ± 0.03 eV. It includes what the fast quench leaves in the glass.\nr²SCAN's root mean square force on the melted atoms was 0.18 eV/Å before it relaxed them. The largest force left in a cell has a median of 0.10 eV/Å, and is at most 0.94.", "run_times": ["melt and quench of 2 cells with the learned potential PET-MAD, 64 runs (161 atoms): 2,740 to 5,607 s each on 4 vCPUs (AMD EPYC, Intel Xeon).", "r²SCAN relaxation in our DFT code, 128 runs (161 atoms): 110 to 922 s each on 16 vCPUs (AMD EPYC, Intel Xeon).", "HSE06 single point in our DFT code, 4 runs (161 atoms): 529 to 701 s each on 16 vCPUs (AMD EPYC, Intel Xeon)."]}